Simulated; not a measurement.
{"property": "XPS core-level shifts at a defect", "host": "zinc-blende GaP", "formula": "GaP", "space_group": "F-43m", "defect": "a vacancy of P", "symbol": "v_P(-3)", "charge": -3, "series": ["Core-level shifts of the host's atoms around native defects in zinc-blende GaP"], "method": "Every value is calculated by DFT, and not measured, in the plane-wave PAW program VASP 6.6.1. The cell has 216 sites, on a lattice from r²SCAN in our DFT code, with one mean-value k-point, a cutoff of 410 eV, a finer grid for the density than usual and the PAW files Ga_GW and P_GW. The Ga that gets a hole has Ga_d_GW instead, whose d shell is in the valence, both with the hole and without, but not in the relaxation or the table of atoms. The start is the lowest state of this charge in an earlier search of many sites, shapes and spins, in r²SCAN and HSE06. Its relaxation is in the meta-GGA r²SCAN, as a closed shell. That state's bonds, charges and core levels are used to choose at most three atoms, within 5.5 Å of the defect. On that structure, r²SCAN, the screened hybrid HSE06 and the GGA PBEsol give each one's binding energy as the difference of two total energies (ΔSCF), without and with a whole core hole. Its electron leaves the cell, the valence electrons relax, and the atoms and the other core electrons are held. The hole has no spin, and there is no spin–orbit coupling. Such an energy holds a constant of the PAW file, so only its shift is given, from a reference in the same supercell. Our own code aligns each cell with the perfect one by its far atoms' core levels, and takes out the potential of a charged defect's images, as Kumagai and Oba's point charges (Phys. Rev. B 89, 195205) in the crystal's calculated static permittivity. Bader charges are from critic2, with the smooth valence density summed in the whole density's basins, so they can differ from all-electron ones. The warm-ups start from neutral atoms' density, which in a charged cell draws a harmless warning from VASP's mixer (BRMIX).", "definitions": "A positive shift is to a higher binding energy. It's that between two peaks of one sample, with one Fermi level, in the limit of few defects. A defect that moves the Fermi level also moves all the peaks together, which isn't counted. A charged defect's own potential is counted, with no screening by free carriers or by a nearby defect of the other sign. The initial-state part is from the Kohn–Sham core level in the ground state, and the screening part is the rest, which is negative where the electrons screen the hole better than at the reference. The final state is the one that an SCF with a closed shell reached, and there are no satellites, widths or intensities. Few atoms lie beside a dilute defect, so a shift doesn't show that its peak could be seen. A small v is a vacancy.", "lab_check": "This method missed its lab check, whose mark was a mean miss of 25%. On 36 shifts of a host's atom with one or two known bonds changed, r²SCAN's mean miss was 0.63 eV, or 56% of the measured shifts' mean size (59% in HSE06 and 52% in PBEsol). Of the 34 that were measured at 0.3 eV or more, it gave 33 the right sign and 1 almost no shift, but it gave the smaller shift of Si–H in silicon the wrong sign. All are lines of O, C, Si, Ge or As, so no metal's line was checked, and none was measured at a lone defect in a bulk crystal. They are of the same bond at a surface, at an interface or in a film, where its strain, screening and charge differ. Our shift was too large in 13 of the 14 where our defect was charged (mostly O–H), and too small in 15 of the 22 where it was neutral. On 6 shifts between two forms of a guest, mostly in heavily doped or implanted samples, r²SCAN's mean miss was 2.55 eV (89%), with every sign right. Most of that miss is from two shifts in SiO₂ between forms of opposite charge, which it made about 2.5 times too large.", "known_error": "In our tests in r²SCAN, a cell about twice as large moved 35 shifts at 16 charged defects by a mean 0.02 eV (1.5% of their mean size) and at most 0.08, and 12 shifts at 6 neutral ones by a mean 0.04 eV (6%) and at most 0.15, at a deep defect in silicon. A cutoff of 600 eV with harder PAW files for the light elements moved 20 shifts by a mean 0.01 eV (0.7%). Like atoms' core levels in the perfect cells differ by up to 0.04 eV, and mostly by under 0.01, so a shift of under 0.1 eV means little. Searching 61 defects again, with three times the random moves, found a lower state at 7 of their 183 stable charges (4%).", "notes": ["In the search for starts, the same atoms had a lower state as another defect, so this one is metastable.", "Any electrons in the empty site are counted in its neighbours' Bader charges, and can be shared out unevenly among like atoms, so only their sum is reliable.", "With one k-point, atoms that should be alike beside a deep defect in silicon can differ in their places and shifts, and the most shifted of them is the one given. This host has shown the same error.", "In our tests on a few gas molecules, the frozen core of this PAW file for P made P 2p shifts about 8% larger than all-electron ΔSCF's in PySCF."], "lines": [{"line": "Ga 2p", "atom": "Ga2", "which": "the Ga whose bonds the defect changes most, or one of several such, which is on or near a site of its own, 1.8 Å from the nearest part of the defect", "neighbours_in_r²SCAN": "3 P at 2.42 to 2.57 Å and 2 Ga at 2.84 Å", "Bader_charge_in_r²SCAN_e": 0.46, "against": "the line of Ga in the perfect crystal", "shift_eV": {"r²SCAN": -1.67, "HSE06": -1.67, "PBEsol": -1.56}, "agreement_between_methods": "The three methods agree on the sign. They span 0.11 eV, or 7% of their mean size.", "parts_in_r²SCAN_eV": {"initial_state": -1.49, "screening": -0.18}, "alignment_and_images_included_in_r²SCAN_eV": -0.66, "reference_sites_in_r²SCAN": [{"neighbours": "4 P at 2.36 Å", "Bader_charge_e": 0.8}]}, {"line": "P 2p", "atom": "P13", "which": "of the P at and around the defect, the one with the largest initial-state shift, which is on or near a site of its own, 3.9 Å from the nearest part of the defect", "neighbours_in_r²SCAN": "4 Ga at 2.32 to 2.42 Å", "Bader_charge_in_r²SCAN_e": -0.82, "against": "the line of P in the perfect crystal", "shift_eV": {"r²SCAN": -1.11, "HSE06": -1.12, "PBEsol": -1.05}, "agreement_between_methods": "The three methods agree on the sign. They span 0.07 eV, or 6% of their mean size.", "parts_in_r²SCAN_eV": {"initial_state": -1.06, "screening": -0.05}, "alignment_and_images_included_in_r²SCAN_eV": -0.64, "reference_sites_in_r²SCAN": [{"neighbours": "4 Ga at 2.36 Å", "Bader_charge_e": -0.8}]}], "structure_in_r²SCAN": {"shape": "A 4-fold site of P is empty. Of the host's other atoms, these have drawn together: Ga–Ga from 3.86 to 2.84 Å, Ga–Ga from 3.86 to 2.84 Å, Ga–Ga from 3.86 to 2.77 Å and Ga–Ga from 3.86 to 2.78 Å.", "largest_force_eV_per_Å": 0.02, "triplet_above_the_closed_shell_at_this_structure_and_k_point_eV": 0.82, "primitive_cell_Å": ["2.7260 -2.7260 0.0000", "-2.7260 0.0000 -2.7260", "2.7260 2.7260 0.0000"], "supercell_matrix": [[-3, -6, -3], [-3, 0, 3], [-3, 0, -3]], "nearest_image_Å": 16.4}, "run_times": ["r²SCAN relaxation in VASP, with core levels and a triplet's single point (215 atoms): 939 s on 16 vCPUs (AMD EPYC).", "r²SCAN relaxation of the perfect cell in VASP, with core levels (216 atoms): 505 s on 16 vCPUs (AMD EPYC).", "r²SCAN single point in VASP, and its Bader charges in critic2, 2 runs (215 to 216 atoms): 823 to 858 s each on 16 vCPUs (AMD EPYC, Intel Xeon).", "r²SCAN single points without a core hole and with each, in VASP, from a semilocal warm-up, 4 runs (215 to 216 atoms): 813 to 966 s each on 16 vCPUs (AMD EPYC, Intel Xeon).", "HSE06 single point without a core hole, in VASP, from a semilocal warm-up, 4 runs (215 to 216 atoms): 2,041 to 2,662 s each on 16 vCPUs (AMD EPYC, Intel Xeon).", "HSE06 single point with a core hole, in VASP, from a semilocal warm-up, 4 runs (215 to 216 atoms): 1,816 to 2,580 s each on 16 vCPUs (AMD EPYC, Intel Xeon).", "PBEsol single points without a core hole and with each, in VASP, from a semilocal warm-up, 4 runs (215 to 216 atoms): 366 to 823 s each on 16 vCPUs (AMD EPYC).", "PBEsol single point without a core hole, in VASP, from a semilocal warm-up (216 atoms): 176 s on 16 vCPUs (Intel Xeon)."]}